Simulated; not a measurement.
{"formula": "ZnGa2Se4", "space_group": "I-4", "property": "point defect", "of": {"defect": "interstitial Se"}, "method": {"name": "HSE06 supercell at one k-point, with the atoms held where r²SCAN left them after a search in PBEsol, and corrected for its size", "program": "VASP 6.6.1, with our DFT code for the band gap and the permittivities, and pydefect 0.10.1 for the correction", "known_error": "This sort of defect wasn't checked systematically, but donors' levels deeper than 0.1 eV were 0.3 eV from measured ones on average, and anion vacancies' 0.5 eV."}, "notes": ["Charges from +4 to −2 were calculated, in a supercell of 56 atoms whose images lie 11.1 Å apart. There, at one mean-value k-point, away from Γ, VASP relaxed 23 defect structures with PBEsol, and then, with r²SCAN, the best at each charge that the defect held. A relaxation stops, often at its first step in the second functional, once it is predicted to gain under 4 meV more in the first or 8 meV in the second, and that gain is counted. One that runs out of steps may have up to 50 meV left. The size correction (after Kumagai and Oba) uses a static permittivity of 9.6 to 10.1 by axis.", "VASP then ran HSE06 on six of the defect's structures and on the perfect cell, with the atoms held. Those are the states that were stable in r²SCAN or might become so, and the hybrid hasn't tested any other charge. The valence-band top is the perfect cell's highest level, moved by r²SCAN's step from its k-point to the true top, and the gap of 2.5 eV is HSE06's by our DFT code.", "Only its likeliest places were calculated, so a lower one may have been missed. Only the nearest neighbours are listed, so longer bonds may be left out.", "The remaining notes are on the crystal's structure and ground state.", "The gap in r²SCAN is typically 20 to 30% too narrow, by our tests."], "caution": "Some of these results are doubtful; see the notes after them.", "values": {"host_band_gap_eV": 2.52, "stable_charges": [2, 0], "transition_levels": [{"charges": "+2/0", "above_valence_band_eV": 0.7, "below_conduction_band_eV": 1.82}]}, "structure": {"cell": {"a": 5.569, "c": 10.929}, "sites": [["Zn", "2a", 0, 0, 0], ["Ga", "2b", 0, 0, 0.5], ["Ga", "2c", 0, 0.5, 0.25], ["Se", "8g", 0.2362, 0.257, 0.6322]], "relaxed_in": "r²SCAN", "starting_structure": "a calculated one from the Materials Project"}, "ground_state": {"method": "r²SCAN", "program": "our DFT code", "energy_above_hull_meV_per_atom": 0, "magnetic_order": "none"}, "notes_on_the_results": {"notes": ["As the Fermi level rises through the gap, the defect's charge goes from +2 to 0. (+2/0) lies 0.70 eV above the valence-band top and 1.82 eV below the conduction-band bottom. It takes more than one electron at once (negative U), and there the charge +1 lies 0.11 eV higher. No negative state was found to be stable in the gap (though the crossing (0/−1) lies only 0.22 eV inside the conduction band).", "Counting from the valence-band top, the study from r²SCAN's energies, in the same gap, has (+2/0) at 0.68 eV.", "At a charge of 0, it has 1 Ga at 2.28 Å and 1 Se at 2.41 Å, and one Se atom has moved 0.8 Å away from it. At a charge of +2, it has 3 Se at 2.50 to 2.55 Å.", "HSE06 often makes so wide a gap too narrow, by a few tenths of an eV or, in the widest, by over 2 eV, so levels may lie further from one edge or both than is given, and one just inside the true gap may be missed."]}, "run_times": {"this_property": ["Our DFT code, r²SCAN single point (7 atoms, 4×4×4 k-mesh): 7 s on 4 vCPUs (AMD EPYC).", "Our DFT code, HSE06 single point with band energies (7 atoms, 4×4×4 k-mesh, bands at 2 k-points): 37 s on 16 vCPUs (AMD EPYC).", "Our DFT code, r²SCAN single point with band energies (7 atoms, 128 k-points, bands at 4 k-points): 13 s on 4 vCPUs (AMD EPYC).", "Our DFT code, r²SCAN DFPT Γ-point phonons, permittivity and Born charges with their ground state (7 atoms, 5×5×5 k-mesh, further k-points of its own for the field's response): 41 s on 16 vCPUs (AMD EPYC).", "pydefect, finite-size charge corrections, 29 runs: 2 to 5 s each on 4 vCPUs (AMD EPYC), summing to 79 s.", "Its runs, timed or not, include those on the perfect crystal, and the semilocal search for the defect's structures."]}}